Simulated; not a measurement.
{"formula": "CdSiAsP", "space_group": "Cc", "property": "phonon spectrum", "method": {"name": "harmonic phonons by finite displacements in r²SCAN", "program": "The DFT code for the forces and phonopy 4.13 for the dynamical matrices, with our own scripts for the force constants, their interpolation and the sums", "known_error": "In our tests of r²SCAN on insulators without moments, the highest optical frequency at Γ, without any longitudinal shift, was typically 1.3% from the measured one (91 crystals) and the entropy at 298 K 1.2% (62), with nine in ten within about 6 and 4%, but one soft polar mode was 30% too low. Those tests had phonopy's usual interpolation, and not this one, which hasn't been tested against measurement. It's least sure for the softest sound waves, which it can make too stiff or too soft, and so for the displacements, above all in layers, chains or molecules."}, "notes": ["The force constants are from frozen waves at 6 distinct wavevectors, on a superlattice that is at least 11 Å across.", "The LO–TO splitting is from Born charges and ε∞ found by perturbation theory with r²SCAN.", "The optical frequencies at Γ are without the shift of the longitudinal modes.", "The sums over the modes are given whether or not the crystal survives to each temperature, and leave out anharmonicity and thermal expansion.", "An instability between the calculated wavevectors could be missed, as could a weak one to a uniform strain.", "The Debye temperature is that of a Debye spectrum with the same mean frequency, and can lie far from the usual one, which rests on the sound waves.", "Wavevectors q are in the reciprocal axes of the conventional cell. After ≡ comes the shortest equivalent one.", "The remaining notes are on the crystal's structure and ground state.", "The gap in r²SCAN is typically 20 to 30% too narrow, by our tests."], "structure": {"cell": {"a": 8.217, "b": 8.213, "c": 6.694, "beta": 127.05}, "sites": [["Cd", "4a", 0, 0.1332, 0], ["Si", "4a", 0.0128, 0.38, 0.5], ["As", "4a", 0.1545, 0.1443, 0.7493], ["P", "4a", 0.1121, 0.3991, 0.251]], "relaxed_in": "r²SCAN", "starting_structure": "a calculated one from the Open Quantum Materials Database"}, "values": {"has_imaginary_modes": false, "highest_frequency_cm-1": 490, "optical_frequencies_at_gamma_cm-1": [59, 60, 83, 94, 130, 136, 189, 192, 193, 201, 269, 273, 282, 285, 300, 377, 386, 419, 435, 447, 470], "highest_longitudinal_frequency_at_gamma_cm-1": 490, "frequencies_at_zone_boundary_cm-1": {"q = (1, 0, 0) ≡ (0, 1, 0)": [49, 54, 59, 62, 70, 75, 113, 145, 161, 173, 190, 191, 201, 241, 279, 282, 298, 305, 383, 392, 423, 445, 456, 473], "q = (0, 0, 1/2)": [49, 49, 66, 66, 72, 72, 117, 117, 174, 174, 191, 191, 210, 210, 281, 281, 296, 296, 386, 386, 447, 447, 468, 468], "q = (1, 0, 1/2)": [51, 51, 60, 60, 73, 73, 122, 122, 171, 171, 191, 191, 227, 227, 277, 277, 298, 298, 389, 389, 434, 434, 466, 466], "q = (1/2, 1/2, 1/2)": [53, 56, 66, 78, 81, 94, 112, 131, 165, 173, 181, 186, 211, 226, 281, 282, 286, 299, 375, 380, 430, 444, 461, 474], "q = (1/2, 1/2, 0)": [54, 60, 65, 77, 79, 93, 121, 139, 144, 167, 179, 184, 190, 262, 279, 285, 286, 298, 379, 388, 423, 438, 458, 473]}, "dispersion_cm-1": {"(ζ, 0, 0)": {"ζ = 0": [0, 0, 0, 59, 60, 83, 95, 130, 138, 189, 193, 193, 201, 270, 273, 282, 290, 300, 385, 386, 432, 435, 447, 471], "ζ = 1/4*": [32, 32, 58, 64, 64, 81, 100, 129, 135, 183, 191, 193, 198, 269, 274, 284, 289, 298, 386, 387, 431, 434, 450, 472], "ζ = 1/2*": [47, 50, 60, 69, 81, 83, 123, 131, 138, 175, 185, 189, 196, 259, 280, 282, 289, 302, 387, 387, 429, 436, 455, 473], "ζ = 3/4*": [49, 56, 63, 65, 76, 77, 113, 140, 161, 173, 188, 188, 196, 247, 280, 282, 294, 304, 385, 390, 425, 441, 456, 473], "ζ = 1": [49, 54, 59, 62, 70, 75, 113, 145, 161, 173, 190, 191, 201, 241, 279, 282, 298, 305, 383, 392, 423, 445, 456, 473]}, "(0, ζ, 0)": {"ζ = 0": [0, 0, 0, 59, 60, 83, 94, 134, 136, 192, 192, 195, 201, 269, 273, 282, 285, 302, 377, 387, 419, 435, 466, 470], "ζ = 1/4*": [26, 32, 50, 59, 64, 84, 98, 130, 139, 184, 191, 194, 200, 267, 276, 283, 286, 301, 377, 387, 420, 435, 464, 472], "ζ = 1/2*": [46, 51, 57, 63, 83, 90, 106, 124, 143, 176, 187, 194, 198, 258, 279, 285, 289, 301, 378, 387, 420, 438, 461, 473], "ζ = 3/4*": [50, 55, 63, 64, 73, 82, 111, 145, 146, 175, 188, 192, 198, 247, 281, 282, 294, 304, 381, 391, 422, 443, 458, 473], "ζ = 1": [49, 54, 59, 62, 70, 75, 113, 145, 161, 173, 190, 191, 201, 241, 279, 282, 298, 305, 383, 392, 423, 445, 456, 473]}, "(0, 0, ζ)": {"ζ = 0": [0, 0, 0, 59, 60, 83, 96, 130, 136, 189, 193, 193, 203, 269, 273, 282, 291, 300, 385, 386, 421, 435, 447, 481], "ζ = 1/8*": [23, 23, 35, 59, 60, 81, 97, 128, 135, 189, 193, 194, 203, 265, 271, 283, 291, 300, 385, 386, 424, 436, 449, 480], "ζ = 1/4*": [42, 42, 56, 59, 64, 78, 105, 124, 136, 188, 193, 194, 203, 248, 275, 282, 292, 301, 385, 386, 432, 441, 454, 478], "ζ = 3/8*": [49, 49, 64, 64, 68, 74, 115, 120, 150, 187, 191, 192, 204, 227, 279, 281, 293, 299, 385, 386, 441, 446, 461, 474], "ζ = 1/2": [49, 49, 66, 66, 72, 72, 117, 117, 174, 174, 191, 191, 210, 210, 281, 281, 296, 296, 386, 386, 447, 447, 468, 468]}}, "density_of_states": {"bin_width_cm-1": 25, "percent_of_modes": [0, 2, 16, 7, 5, 5, 4, 13, 3, 2, 2, 14, 2, 0, 0, 8, 1, 7, 8, 1]}, "mean_frequency_cm-1": 229, "mean_frequency_by_element_cm-1": {"Cd": 100, "Si": 341, "As": 178, "P": 299}, "debye_temperature_of_the_mean_frequency_K": 440, "widest_gap_cm-1": 70, "branch_groups": [{"branches": 18, "range_cm-1": [0, 305], "kinetic_energy_percent": {"Cd": 33, "As": 31, "P": 24, "Si": 11}}, {"branches": 2, "range_cm-1": [375, 393], "kinetic_energy_percent": {"Si": 80, "As": 18}}, {"branches": 4, "range_cm-1": [419, 490], "kinetic_energy_percent": {"Si": 58, "P": 40}}], "zero_point_energy_meV_per_atom": 42.7, "vibrational_free_energy_meV_per_atom": {"50 K": 42, "100 K": 38, "200 K": 22, "298 K": -5, "600 K": -125, "1000 K": -344}, "vibrational_entropy_J_per_K_mol_atoms": {"50 K": 3.8, "100 K": 10.3, "200 K": 21.4, "298 K": 29.7, "600 K": 46.0, "1000 K": 58.4}, "isochoric_heat_capacity_J_per_K_mol_atoms": {"50 K": 6.4, "100 K": 12.5, "200 K": 19.3, "298 K": 22.0, "600 K": 24.1, "1000 K": 24.6}, "isochoric_specific_heat_at_298_K_J_per_g_K": 0.357, "mean_on_site_force_constant_N_per_m": {"Cd": 93, "Si": 218, "As": 173, "P": 186}, "rms_displacement_along_one_axis_at_298_K_Å": {"Cd": 0.114, "Si": 0.084, "As": 0.091, "P": 0.089}, "rms_displacement_along_one_axis_at_0_K_Å": {"Cd": 0.044, "Si": 0.048, "As": 0.041, "P": 0.049}, "rms_displacement_by_axis_at_298_K_Å": {"Cd": {"a": 0.111, "b": 0.111, "c": 0.118}, "Si": {"a": 0.085, "b": 0.085, "c": 0.083}, "As": {"a": 0.088, "b": 0.088, "c": 0.1}, "P": {"a": 0.088, "b": 0.088, "c": 0.084}}}, "ground_state": {"method": "r²SCAN", "program": "dft", "energy_above_hull_meV_per_atom": 3, "magnetic_order": "none"}, "notes_on_the_results": {"notes": ["For the interpolation, each force constant, apart from the dipoles' part, which is summed by Ewald's method, is shared among its pair's periodic images, with weights that fall as the seventh power of their distance, and the shares are then adjusted to meet Born and Huang's conditions of rotational invariance and zero stress. That leaves the modes at the superlattice's own wavevectors as they were calculated.", "The zone's boundary is listed only where a wave doubles the cell. The softest mode there has 71% of its kinetic energy on Cd and 27% on As. Cd moves furthest.", "The dispersion's lines are in the reciprocal axes of the conventional cell, and run from Γ up to the wave that doubles the primitive cell. A point with * is interpolated, which is least sure for the lowest branches, and can make a real mode imaginary, or an imaginary one real. At ζ = 0 the longitudinal modes have their shift for that direction."]}, "run_times": {"this_property": ["r²SCAN single point, 25 runs (8 atoms, 128 k-points): 22 to 35 s each on 4 vCPUs (AMD EPYC), summing to 11 min.", "r²SCAN single point, 86 runs (16 atoms, 64 k-points): 12 to 34 s each on 16 vCPUs, summing to 25 min.", "r²SCAN DFPT permittivity and Born charges with their ground state (8 atoms, 128 k-points, further k-points of its own for the field's response): 58 s on 16 vCPUs (AMD EPYC).", "phonopy, phonon spectrum and thermal properties from given force constants (8 atoms): 3 s on 4 vCPUs (AMD EPYC).", "phonopy, phonon spectrum and thermal properties from given force constants (8 atoms): 12 s on 1 vCPU (Intel Xeon).", "phonopy, phonon density of states from given force constants (8 atoms): 4 s on 1 vCPU (Intel Xeon).", "phonopy, phonon dispersion from given force constants (8 atoms): 1 s on 1 vCPU (Intel Xeon).", "Together these used 7.8 vCPU-hours."]}}